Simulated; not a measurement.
{"material": "amorphous Ga₂₉S₇₁", "family": "infrared chalcogenide glasses", "design": {"base": "S", "second": "Ga", "second_percent": 29, "third": null, "third_percent": 0, "fourth": null, "fourth_percent": 0}, "nominal_atomic_percent": {"Ga": 29.0, "S": 71.0}, "method": "One cell of this glass, which learned potentials quenched from the melt and DFT then relaxed. One cell's values scatter about the glass's. The melts were cooled under a load, which was chosen to bring six trial glasses near their measured densities. So fast a quench leaves more disorder than a real glass has, and the composition may really crystallise or unmix. VASP then calculated the cells in r²SCAN+rVV10 at one k-point, without spin. A cell counts as relaxed if no force is over 0.15 eV/Å. A learned potential proposes how the ions follow a strain or a field, and directions in which it slides are pinned. That can leave one cell's modulus a fifth too high. The moduli are Voigt's averages, an upper bound. Neighbours are counted within 0.4 Å of the sum of their covalent radii but not across four-membered rings, and their means are over the atoms. The mean bond length averages each kind of bond's median. The formation energy is from the elements' crystals and molecules, whose runs had their own cutoff and k-meshes, with no correction. The electrons' responses are plain r²SCAN's. The spectrum is of independent electrons on a finer mesh, with the empty bands raised by HSE06's shift. Tauc's line is fitted where α is 100,000 to 400,000 per cm. The index is at 1550 nm, from that spectrum alone. The index leaves out the defects' absorption, below the Tauc gap or under 0.25 eV in r²SCAN. A nearly gapless cell's index can be a fifth from the others'.", "check_against_measurements": {"summary": "Against measurements on chalcogenide films and glasses, this method's mean error, and its root-mean-square error in a change, were: density 3% low and 4% (32 cases, and 1 with no value); Young's modulus 14% low and 20% (32 cases); index 7% high and 11% (18 cases); dielectric constant κ 4% high and 24% (8 cases, and 2 with no value); Tauc gap 22% low and 29% (27 cases). Over amorphous materials of all sorts, they were 1% high and 2% for 50 bond lengths, and 1% high and 13% for 53 coordination numbers. Between like materials the Tauc gap did no better than predicting no change. There were too few cases to judge dielectric constant κ. No formation energy or thermal conductivity was compared.", "properties": {"density": {"bar": "met", "least_change_taken_as_resolved": "10%"}, "Young's modulus": {"bar": "missed, with an error in a change of 20%, against a bar of 13% and 44% for predicting no change", "least_change_taken_as_resolved": "22%"}, "refractive index": {"bar": "missed, with an error in a change of 11%, against a bar of 3.5% and 22% for predicting no change", "least_change_taken_as_resolved": "13%"}, "mean bond length": {"bar": "missed, with an error in a change of 2.7% among films, against a bar of 2% and 22% for predicting no change", "least_change_taken_as_resolved": "4%"}, "mean coordination number": {"bar": "missed, with an error in a change of 13% (15% among films), against a bar of 10% and 69% for predicting no change", "least_change_taken_as_resolved": "17%"}}, "failed": {"Tauc gap, between like materials": "an error in a change of 29%, against a bar of 9% and 24% for predicting no change"}}, "atoms_in_the_cell": {"Ga": 28, "S": 69}, "density_g_per_cm3": 2.905, "mean_coordination": 2.825, "mean_bond_length_angstrom": 2.262, "formation_energy_ev_per_atom": -0.44, "failures": ["It gave no elastic constants. The learned potential, which proposes the ions' moves, kept sliding into other minima."], "structure_from_the_learned_potential": {"cubic_cell_side_angstrom": 13.375, "positions_angstrom": {"Ga": [[7.974, 7.141, 3.218], [11.273, 11.318, 11.615], [0.609, 5.298, 4.238], [4.258, 4.834, 11.671], [0.581, 10.811, 0.557], [4.088, 10.447, 0.728], [4.64, 1.197, 10.998], [6.108, 12.763, 0.319], [3.644, 12.618, 8.218], [2.961, 13.278, 2.915], [11.91, 7.745, 12.592], [8.08, 12.865, 10.804], [4.893, 7.302, 1.798], [0.431, 10.844, 7.324], [12.87, 8.637, 9.784], [7.327, 1.776, 2.984], [1.863, 7.642, 13.088], [5.322, 4.296, 4.076], [1.471, 2.559, 12.777], [12.384, 12.235, 3.336], [5.027, 1.246, 5.599], [10.886, 6.949, 5.067], [0.311, 6.473, 7.172], [11.806, 4.369, 12.596], [5.46, 10.798, 10.729], [9.635, 12.475, 1.403], [12.043, 3.564, 5.446], [8.713, 4.205, 4.972]], "S": [[11.674, 11.08, 6.563], [5.508, 0.606, 7.899], [8.767, 9.819, 5.372], [13.164, 7.363, 5.05], [7.05, 5.715, 4.886], [11.003, 10.324, 3.68], [9.277, 11.902, 12.562], [11.968, 7.103, 8.445], [3.832, 6.576, 13.201], [12.673, 8.921, 1.098], [4.221, 9.294, 2.583], [8.943, 3.605, 1.033], [12.467, 3.979, 3.298], [7.469, 9.362, 3.916], [0.671, 4.301, 6.416], [0.633, 10.526, 9.493], [5.631, 2.982, 2.286], [5.8, 8.223, 8.613], [4.821, 2.238, 8.99], [11.204, 0.385, 2.275], [9.603, 0.555, 9.482], [3.738, 12.473, 10.563], [3.834, 2.695, 12.596], [10.932, 9.163, 11.056], [1.82, 1.784, 2.641], [11.825, 3.789, 10.343], [10.505, 6.146, 12.988], [11.327, 1.414, 5.822], [10.406, 4.978, 6.281], [10.547, 10.823, 8.239], [2.341, 9.905, 12.726], [3.406, 5.654, 8.364], [4.254, 3.291, 5.755], [6.101, 10.566, 12.955], [6.71, 0.888, 12.048], [12.405, 1.86, 10.642], [0.87, 1.031, 0.968], [9.502, 8.267, 6.437], [7.348, 0.975, 5.194], [6.974, 6.826, 1.284], [3.963, 6.138, 3.674], [0.369, 13.37, 7.334], [4.371, 12.768, 4.54], [2.34, 5.209, 2.782], [8.215, 2.452, 6.358], [7.481, 13.008, 2.118], [10.3, 2.671, 13.282], [12.944, 12.295, 12.639], [9.309, 2.933, 3.069], [6.467, 4.806, 11.229], [0.745, 7.564, 1.683], [4.654, 8.717, 10.185], [7.602, 7.379, 9.475], [13.108, 0.523, 5.33], [0.548, 4.485, 13.371], [7.251, 11.267, 9.52], [2.162, 0.896, 7.612], [3.636, 10.556, 7.359], [9.925, 10.262, 1.972], [7.11, 6.779, 11.301], [1.115, 11.486, 2.749], [0.424, 7.173, 11.392], [11.052, 12.477, 9.444], [2.639, 4.815, 10.052], [2.143, 10.506, 5.936], [1.064, 1.763, 10.697], [10.145, 6.803, 2.999], [2.317, 7.314, 7.893], [3.865, 12.764, 0.809]]}}, "structure_relaxed_by_dft": {"cubic_cell_side_angstrom": 13.353, "positions_angstrom": {"Ga": [[7.99, 7.04, 3.205], [11.247, 11.277, 11.6], [0.62, 5.256, 4.196], [4.246, 4.762, 11.696], [0.553, 10.824, 0.531], [4.073, 10.418, 0.726], [4.612, 1.197, 10.981], [6.055, 12.752, 0.331], [3.674, 12.599, 8.188], [2.933, 13.251, 2.918], [11.883, 7.732, 12.566], [8.046, 12.847, 10.824], [4.893, 7.284, 1.79], [0.431, 10.777, 7.307], [12.857, 8.592, 9.764], [7.331, 1.735, 3.016], [1.865, 7.645, 13.084], [5.32, 4.264, 4.065], [1.426, 2.631, 12.801], [12.367, 12.254, 3.372], [5.029, 1.225, 5.613], [10.912, 6.878, 5.052], [0.33, 6.404, 7.14], [11.811, 4.382, 12.791], [5.409, 10.797, 10.715], [9.588, 12.422, 1.395], [12.019, 3.513, 5.417], [8.711, 4.17, 4.972]], "S": [[11.637, 11.128, 6.581], [5.548, 0.632, 7.912], [8.81, 9.804, 5.355], [13.181, 7.332, 5.03], [7.052, 5.705, 4.903], [10.95, 10.298, 3.728], [9.225, 11.775, 12.561], [11.951, 7.055, 8.41], [3.858, 6.583, 13.15], [12.625, 8.931, 1.086], [4.225, 9.276, 2.597], [8.924, 3.515, 0.992], [12.43, 3.95, 3.268], [7.575, 9.361, 3.877], [0.689, 4.228, 6.373], [0.68, 10.461, 9.475], [5.658, 2.965, 2.269], [5.661, 8.173, 8.645], [4.822, 2.261, 8.992], [11.175, 0.361, 2.228], [9.635, 0.613, 9.604], [3.687, 12.468, 10.558], [3.775, 2.644, 12.634], [10.895, 9.126, 11.006], [1.811, 1.809, 2.607], [11.823, 4.08, 10.389], [10.456, 6.135, 12.994], [11.294, 1.349, 5.787], [10.406, 4.94, 6.295], [10.502, 10.879, 8.245], [2.321, 9.903, 12.69], [3.391, 5.558, 8.407], [4.268, 3.282, 5.765], [6.091, 10.558, 12.945], [6.685, 0.921, 12.067], [12.582, 2.308, 9.927], [0.779, 1.094, 0.986], [9.576, 8.277, 6.423], [7.357, 0.931, 5.209], [6.993, 6.843, 1.253], [3.982, 6.119, 3.674], [0.408, 13.348, 7.299], [4.319, 12.726, 4.565], [2.356, 5.263, 2.736], [8.222, 2.415, 6.361], [7.438, 12.947, 2.14], [10.358, 2.617, 13.277], [12.929, 12.323, 12.554], [9.301, 2.924, 3.052], [6.434, 4.678, 11.186], [0.741, 7.607, 1.704], [4.532, 8.759, 10.206], [7.463, 7.34, 9.448], [13.075, 0.494, 5.255], [0.602, 4.582, 0.07], [7.205, 11.282, 9.496], [2.174, 0.91, 7.595], [3.636, 10.525, 7.329], [9.869, 10.201, 2.06], [7.079, 6.658, 11.273], [1.084, 11.458, 2.741], [0.421, 7.143, 11.381], [11.046, 12.491, 9.482], [2.56, 4.854, 10.121], [2.137, 10.448, 5.904], [1.068, 1.915, 10.627], [10.168, 6.734, 2.983], [2.355, 7.22, 7.819], [3.808, 12.738, 0.805]]}}, "run_times": ["melt and quench on a learned NEP in LAMMPS, and an anneal on PET-MAD-S 1.6, 6 runs (97 to 103 atoms): 1,140 to 1,294 s each on 4 vCPUs (AMD EPYC).", "r²SCAN+rVV10 relaxation in VASP, 6 runs (97 to 103 atoms): 583 to 2,148 s each on 16 vCPUs (AMD EPYC, Intel Xeon).", "a step, with no result, 4 runs: 95 to 172 s each on 16 vCPUs (AMD EPYC).", "r²SCAN+rVV10 elastic constants in VASP, 4 runs (97 to 103 atoms): 742 to 1,865 s each on 16 vCPUs (AMD EPYC, Intel Xeon).", "HSE06 levels in VASP, 4 runs (97 to 103 atoms): 238 to 1,353 s each on 16 vCPUs (AMD EPYC).", "r²SCAN optical spectrum in VASP, 4 runs (97 to 103 atoms): 662 to 915 s each on 16 vCPUs (AMD EPYC, Intel Xeon).", "r²SCAN+rVV10 elastic constants in VASP, with no result, 2 runs: 316 to 424 s each on 16 vCPUs (AMD EPYC)."]}